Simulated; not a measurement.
{"material": "amorphous Si₄O₅N₂", "defect": "B in place of Si", "method": "These results are calculated by density functional theory, in the hybrid HSE06 unless a key names another functional. The film is modelled by 6 periodic cells, with no surface, which were chosen from 32 for a low energy, a wide gap and few dangling bonds. First learned NEP potentials quenched them from the melt at about 4 K/ps and a chosen density, with springs against gas molecules, and the learned PET-MAD-S 1.6 annealed those. r²SCAN then aged each by keeping whichever of over 100 local disturbances lowered it, and r²SCAN+rVV10 relaxed it to zero stress. Plain r²SCAN then relaxed its atoms once more. Each site is a random Si atom of a cell. The film only relaxes about the defect, and isn't melted or annealed with it, so an impurity that was there during growth may be bonded otherwise. Our plane-wave PAW DFT code relaxed each charge at fixed volume and spin, first in r²SCAN (500 eV) from distorted starts and from the neighbouring charges' structures, and then in HSE06 (450 eV) from the best of those, at the k-point (¼, ¼, ¼), with Γ too for the band edges. Spin–orbit coupling and zero-point motion are left out. Charged cells have Kumagai and Oba's correction, and vertical levels that of Gake et al., both in our own code, with the film's dielectric constants from perturbation theory in r²SCAN, at Γ in one to three of its cells.", "known_error": "In our tests, mostly on vacancies, H and main-group guests in oxides and nitrides, a site's thermodynamic level in HSE06 moved by 0.05 eV in VASP at the same structures (root mean square), by 0.2 in a cell four times as large, and by 0.2 with 60% more starts, which moved a mean of six sites by 0.1. Most hardly moved, and a few by 1 eV or more. Those starts moved HSE06's vertical levels by 0.4 eV, and formation energies in both HSE06 and r²SCAN by 0.2, apart from two sites in Si₃N₄. Where we compared them, HSE06's gaps of such cells lay from about 1.5 eV under measured ones (SiO₂ and AlN) to about 1 over (Nb₂O₅), so whether a level near an edge is in a real film's gap isn't settled.", "check_against_measurements": "We found no measured level of an identified defect in an amorphous nitride. In HSE06, eleven vertical levels in amorphous oxides were 0.9 eV from measured absorption, photoemission and detrapping energies (root mean square), which misses our bar of 0.6, though an absorption also has the attraction that these leave out. The error in a change was 1.2 eV, against 2.1 for predicting none. HSE06's thermodynamic levels in two silicate glasses failed against redox potentials in melts: under 80% of pairs were in order, and changes were worse than predicting none. A melt compensates each charge and these cells don't, and the errors follow the defect's charge, by about 1 eV for each unit.", "warnings": ["Some of these results are doubtful; see the notes after them."], "definitions": "A level is the Fermi level at which two relaxed charges are equal in energy, whatever barrier lies between them. A vertical level keeps the atoms of its first charge, and has no attraction between electron and hole. Each method's edges are its own highest filled and lowest empty levels of the same cell with nothing added. They can be tail states, and they and the film's own traps can lie on the miscoordinated atoms that a fast quench leaves. U is the level at which a charge gains an electron less that at which it loses one. It is given only at sites where every carrier is on or beside the defect, and the spin on the B changes in both steps with no bond between anions made or broken, so its mean needn't be the difference of the mean levels. A carrier counts as spread if under about half of it lies in a sphere of 15 atoms' volume. So small a cell can't hold a shallow, hydrogen-like state. A state with no unpaired electron is spin-restricted. Each method has its own state of each charge, which is the lowest that it found, except that one with a spread carrier has to be 0.7 eV lower to count, and one with a carrier trapped elsewhere 0.5 eV. Charges that weren't tried can be lower, as the film itself can trap further carriers. A bond is any contact within 0.45 Å of the covalent radii's sum that no third atom bridges at over 80°. Formation energies have the Fermi level at the method's own valence edge, and exchange atoms with α-rhombohedral B and Si. They leave out what the glass itself gained, where undoing the defect shows a gain. If the B held all the change, its formal valence would be the charge plus 4.", "charges_tried": ["0", "−1"], "sites": 6, "levels": [{"charges": "0/−1", "above_valence_edge_in_hse06_ev": {"mean": 1.61, "standard_deviation": 0.5, "sites": 6}, "below_conduction_edge_in_hse06_ev": {"mean": 3.85, "standard_deviation": 0.48, "sites": 6}, "above_valence_edge_by_site_in_hse06_ev": [1.44, 1.45, 0.84, 1.74, 1.82, 2.35], "above_valence_edge_where_all_carriers_are_on_or_beside_the_defect_in_hse06_ev": {"mean": 1.63, "standard_deviation": 0.27, "sites": 2}, "above_valence_edge_in_r2scan_ev": {"mean": 0.98, "standard_deviation": 0.48, "sites": 6}, "notes_on_hse06": ["At 4 of the 6 sites a carrier lies mainly on the film's atoms beyond the defect's first neighbours at charge 0, in a trap that the film has anyway or that the defect made.", "At 2 of the 6 sites the spin changes on the atoms beside the B, and hardly on the B itself."]}], "vertical_levels": [{"from_charge": "0", "to_charge": "−1", "above_valence_edge_in_hse06_ev": {"mean": 3.01, "standard_deviation": 0.18, "sites": 2}, "below_conduction_edge_in_hse06_ev": {"mean": 2.51, "standard_deviation": 0.8, "sites": 2}, "above_valence_edge_by_site_in_hse06_ev": [2.88, null, null, null, 3.14, null], "notes_on_hse06": ["At 4 of the 6 sites there is no value, as a carrier lay away from the defect, the orbital nearest the gap wasn't the defect's, the changed state wasn't found on it, or a calculation failed. The mean leaves such sites out."]}, {"from_charge": "−1", "to_charge": "0", "above_valence_edge_in_hse06_ev": {"mean": 0.71, "standard_deviation": 0.43, "sites": 3}, "below_conduction_edge_in_hse06_ev": {"mean": 4.86, "standard_deviation": 0.65, "sites": 3}, "above_valence_edge_by_site_in_hse06_ev": [0.33, null, null, null, 0.63, 1.18], "notes_on_hse06": ["At 3 of the 6 sites there is no value, as a carrier lay away from the defect, the orbital nearest the gap wasn't the defect's, the changed state wasn't found on it, or a calculation failed. The mean leaves such sites out."]}], "states_in_hse06": [{"charge": "0", "sites_by_where_its_carriers_lie": {"some trapped elsewhere in the film": 4, "on or beside the defect": 2}, "sites_where_it_is_the_lowest_of_the_charges_tried_somewhere_in_the_gap": 6, "sites_by_unpaired_electrons": {"1": 6}, "sites_by_element_with_most_spin": {"N": 6}, "the_guests_spin_and_bonds_are_of": "the 2 of these sites with no carrier elsewhere", "spin_on_the_added_B_where_the_state_has_unpaired_electrons": {"mean": 0.0, "standard_deviation": 0.01, "sites": 2}, "bonds_of_the_added_B": {"O": {"mean_number": 2.5, "mean_length_angstrom": 1.41}, "N": {"mean_number": 1.0, "mean_length_angstrom": 1.57}}, "formation_energy_in_r2scan_ev": {"mean": 2.24, "standard_deviation": 0.92, "sites": 6}}, {"charge": "−1", "sites_where_it_is_the_lowest_of_the_charges_tried_somewhere_in_the_gap": 6, "sites_by_unpaired_electrons": {"0": 6}, "bonds_of_the_added_B": {"O": {"mean_number": 2.3, "mean_length_angstrom": 1.43}, "N": {"mean_number": 1.0, "mean_length_angstrom": 1.48}}, "formation_energy_in_r2scan_ev": {"mean": 3.22, "standard_deviation": 0.85, "sites": 6}}], "film": {"cells": 6, "atoms_in_a_cell": {"N": 20, "O": 50, "Si": 40}, "atoms_of_all_its_cells_by_number_of_bonds_in_r2scan": {"N": {"2": 3, "3": 117}, "O": {"2": 298, "3": 2}, "Si": {"3": 1, "4": 239}}, "density_in_r2scan_rvv10_g_per_cm3": 2.5, "static_dielectric_constant_in_r2scan": 4.69, "electronic_dielectric_constant_in_r2scan": 2.55, "gap_in_hse06_ev": 5.45, "gap_in_r2scan_ev": 4.48, "cells_found_to_trap_one_hole_stably_with_nothing_added_in_hse06": "6 of 6", "level_of_that_hole_above_valence_edge_in_hse06_ev": {"mean": 0.21, "standard_deviation": 0.18, "sites": 6}, "cells_found_to_trap_one_electron_stably_with_nothing_added_in_hse06": "6 of 6", "level_of_that_electron_above_valence_edge_in_hse06_ev": {"mean": 4.62, "standard_deviation": 0.86, "sites": 6}}, "notes_on_the_results": {"warnings": ["HSE06 often shares a hole between two O in silica, as at five of our six sites of Al there, where spin resonance finds it on one."]}, "run_times": ["a batch of r²SCAN relaxations in our DFT code, 53 runs (110 atoms): 12 to 888 s each on 16 vCPUs (AMD EPYC).", "a batch of r²SCAN single points in our DFT code, 6 runs (110 atoms): 8 to 16 s each on 16 vCPUs (AMD EPYC).", "a batch of HSE06 relaxations in our DFT code, 24 runs (110 atoms): 55 to 1,268 s each on 16 vCPUs (AMD EPYC).", "a batch of HSE06 single points in our DFT code, 9 runs (110 atoms): 26 to 280 s each on 16 vCPUs (AMD EPYC)."]}